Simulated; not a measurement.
{"formula": "SrNF", "space_group": "C2/m", "property": "band gap", "method": {"name": "HSE06, without phonons or spin–orbit coupling", "program": "dft", "known_error": "We have no test on such magnets, and in our tests on 44 magnetic insulators of 3d metals HSE06 missed the measured gap by 0.7 eV on average."}, "notes": ["Whether the gap is direct is judged in the zone of the magnetic cell, which is twice as large as the crystal's primitive cell and folds its bands.", "The remaining notes are on the crystal's structure and ground state.", "r²SCAN can choose the wrong magnetic order, or give one to a crystal that really has none."], "structure": {"cell": {"a": 7.047, "b": 3.99, "c": 6.81, "beta": 95.92}, "sites": [["Sr", "4i", 0.1463, 0, 0.2476], ["N", "4i", 0.4333, 0, 0.0546], ["F", "4i", 0.179, 0, 0.618]], "relaxed_in": "r²SCAN", "starting_structure": "a calculated one from the Alexandria database"}, "values": {"band_gap_eV": 2.01, "gap_type": "indirect", "least_direct_gap_eV": 2.35, "sizes_of_the_largest_moments_within_atomic_spheres_μB": {"N": 0.3}}, "ground_state": {"method": "r²SCAN", "program": "dft", "energy_above_hull_meV_per_atom": 30, "band_gap_eV": 0.96, "magnetic_order": "antiferromagnetic"}, "run_times": {"this_property": ["HSE06 single point with band energies (12 atoms, 48 k-points, bands at 4 k-points, spin-polarised): 27 s on 16 vCPUs (AMD EPYC)."]}}